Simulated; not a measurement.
{"formula": "AgMnBr3", "space_group": "C2/m", "property": "refractive index and optical absorption", "method": {"name": "r²SCAN+U+rVV10 by independent particles, moved to HSE06's gap, without excitons, local fields, phonons or spin–orbit coupling", "program": "dft", "known_error": "We have no test on magnets, and in our tests on 54 other crystals with direct gaps over 1.2 eV, it missed the refractive index measured below the gap by 3% on average."}, "notes": ["In a magnet one shift for all transitions is crude, and those within an ion's own shell, which colour many such crystals, are missing.", "The onsets share the error of HSE06's gap. We have no test on such magnets, and in our tests on 44 magnetic insulators of 3d metals HSE06 missed the measured gap by 0.7 eV on average.", "The remaining notes are on the crystal's structure and ground state.", "In our tests on five chlorides and bromides, the gap in r²SCAN with a U was up to 1.5 eV too narrow.", "r²SCAN+U+rVV10 can choose the wrong magnetic order, or give one to a crystal that really has none."], "caution": "The crystal's structure or ground state is in some doubt; see the notes after the results.", "values": {"refractive_index_at_long_wavelengths": 2.02, "electronic_permittivity": 4.06, "refractive_index_at_589_nm": 2.07, "refractive_index_at_589_nm_by_polarisation": {"nearly perpendicular to the ab plane": 2.03, "along b": 2.09, "at 4° from a": 2.1}, "birefringence_at_long_wavelengths": 0.054, "birefringence_at_589_nm": 0.061, "abbe_number": 24, "onset_of_direct_absorption_at_1_per_μm_eV": 3.95, "onset_above_band_gap_eV": 0.48, "onset_of_direct_absorption_at_10_per_μm_eV": 4.68, "direct_absorption_at_589_nm_per_μm": 0, "efficiency_of_an_ideal_solar_cell_0.5_μm_thick_by_direct_absorption_percent": 0.2}, "structure": {"cell": {"a": 6.996, "b": 12.157, "c": 6.693, "beta": 111.26}, "sites": [["Ag", "4i", 0.0817, 0, 0.2386], ["Mn", "4g", 0, 0.3312, 0], ["Br", "4i", 0.2888, 0, 0.7456], ["Br", "8j", 0.2286, 0.3138, 0.7537]], "relaxed_in": "r²SCAN+U+rVV10 (U = 1.7 eV on Mn)", "starting_structure": "a calculated one from the Alexandria database"}, "ground_state": {"method": "r²SCAN+U+rVV10", "program": "dft", "energy_above_hull_meV_per_atom": 25, "magnetic_order": "antiferromagnetic"}, "notes_on_the_results": {"notes": ["Every transition is moved up by 0.73 eV, which makes the least direct gap 3.48 eV, as in HSE06. That is also its band gap, to within 0.02 eV.", "The transition across r²SCAN+U+rVV10's least direct gap is forbidden or nearly so: its Kane energy 2|p|²/m is under 0.01 eV. The first transition at that point whose mean Kane energy is 1 eV or more lies 0.56 eV higher.", "Direct absorption that is under 1 per μm, but can still matter in a thick piece, begins at the least direct gap of 3.48 eV.", "Some polarisation reaches 1 per μm at 3.84 eV, and at 4.31 eV all of them do, a spread of 0.47 eV. The first polarisation lies at 7° from a and the last nearly perpendicular to the ab plane, 80° apart.", "Up to 10 eV, the mean ε₂, smoothed by 0.1 eV, has peaks of 3.6 at 5.5 eV and 5.6 at 7.6 eV.", "The remaining notes are on the crystal's structure and ground state.", "The crystal's strongest bonds, judged by their lengths, formed layers before its relaxation, and now form a three-dimensional network."]}, "run_times": {"this_property": ["HSE06 single point with band energies (20 atoms, 18 k-points, bands at 4 k-points, spin-polarised): 47 s on 16 vCPUs (Intel Xeon).", "r²SCAN+U+rVV10 single point with independent-particle optics (20 atoms, 81 k-points, 226 bands, k·p interpolation between the k-points, spin-polarised): 2.7 min on 16 vCPUs (Intel Xeon).", "r²SCAN+U+rVV10 single point with independent-particle optics (20 atoms, 81 k-points, 1 k-point for the optics, 62 empty bands, spin-polarised): 69 s on 16 vCPUs (Intel Xeon).", "Together these used 74 vCPU-minutes."]}}